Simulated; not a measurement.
{"material": "amorphous Si₉₁La₉ oxide", "nominal_atomic_percent": {"La": 3.05, "O": 66.16, "Si": 30.8}, "how_its_cells_were_made": "The learned potential PET-MAD-S 1.6 cooled 6 melts of about 100 atoms (starting temperature 4000 to 4400 K) at 88 to 97 K/ps, with its pressure corrected to DFT's, to 45% of their starting temperature, and then to 300 K in a few ps. VASP, in r²SCAN+rVV10 without spin, then relaxed each glass's atoms and volume at 0 K. Springs kept the hot anions from pairing. So fast a quench leaves more disorder than a real glass has, and the composition may really crystallise or unmix.", "cells": 6, "density": {"method": "The volume that VASP's r²SCAN+rVV10 gave after the learned potential's quench.", "known_error": "It was 4% from the measured density (root mean square) in 45 oxide glasses and dense films.", "caution": "Some of these results are doubtful; see the notes after them.", "g_per_cm3": 2.67, "notes_on_the_results": {"caution": ["In cell 2, 10% of the volume lies over 2.2 Å from any atom, where another cell of this glass has 2%. Such holes can put the density, the conductivity and the dielectric constants far under a dense film's."]}}, "thermal_conductivity": {"method": "Calculated by the harmonic theory of Allen and Feldman, in r²SCAN+rVV10 without spin, by our plane-wave PAW DFT code. That relaxed each cell's atoms again at its volume, to 0.003 eV/Å, and found its force constants by perturbation theory, at 500 eV and Γ. They were interpolated to 4×4×4 wavevectors, with the long-ranged forces of the Born charges. A mode's diffusivity sums its couplings to the others by the heat flux, and we gave that sum's delta function a Gaussian's standard deviation of 1.4 to 1.5 meV, which is four spacings of the lower half of the modes. The modes have Bose–Einstein statistics, and the structure is frozen at every temperature. Anharmonicity, the long free paths of sound waves, any electrons' heat and a film's interfaces are left out.", "known_error": "It usually reads low, and it failed its check on films. For about 55 bulk oxide glasses at room temperature, it gave a median 0.8 of the measured value, and 0.65 to 1.1 for eight in ten. About a quarter of those were measured as diffusivities, which we multiplied by our own heat capacities. For 19 oxide and nitride films the median was 0.8 too, but that range was 0.5 to 1.6, and it predicted the changes between one laboratory's films no better than assuming none. In–Zn and In–Ga–Zn oxides read 0.45 to 0.75, and no oxide of Hf or Zr could be checked. Other temperatures are nearly unchecked, and the cold values can be much lower still, as Si₃N₄'s was at 100 K.", "numerical_tests": "In tests on three to fourteen oxide cells each, other k-points, a higher cutoff or HSE06 moved the value at 300 K by under 2%. Twice the atoms moved Al₂O₃'s by 2%, and SiO₂'s by −1 ± 8%. VASP's force constants, with our own sum, agreed within 3% in two cells.", "cautions": ["Some of these results are doubtful; see the notes after them."], "at_300_k_w_per_m_k": 0.876, "its_standard_error_over_the_cells": 0.04, "by_cell_at_300_k_w_per_m_k": {"1": 0.79, "2": 0.818, "3": 0.775, "4": 1.05, "5": 0.865, "6": 0.961}, "thermal_diffusivity_at_300_k_mm2_per_s": 0.507, "by_temperature_w_per_m_k": {"100 K": 0.44, "150 K": 0.607, "200 K": 0.725, "250 K": 0.811, "300 K": 0.876, "400 K": 0.966, "500 K": 1.02, "600 K": 1.06}, "notes_on_the_results": {"cautions": ["In cell 1, some interpolated modes away from Γ are imaginary, and are left out."]}}, "minimum_thermal_conductivity": {"method": "Cahill and Pohl's formula, for comparison, with the speeds of sound from Voigt's averages of VASP's r²SCAN+rVV10 elastic constants. For those a learned potential proposed how the ions follow a strain.", "known_error": "For about 75 oxides and nitrides, the value at 300 K was a median 1.0 times the measured one, and 0.7 to 1.6 for eight in ten. Such cells' Young's moduli average about a fifth under the measured ones, so the speeds are probably a tenth low.", "longitudinal_and_transverse_speeds_km_per_s": [5.43, 3.25], "at_300_k_w_per_m_k": 0.98, "at_high_temperature_w_per_m_k": 1.1}, "thermodynamics": {"method": "Our harmonic sums over the same r²SCAN+rVV10 modes of our DFT code, at constant volume.", "known_error": "They weren't checked against measurements. They leave out anharmonicity, expansion, the glass transition and the configurational entropy.", "heat_capacity_j_per_g_k": {"100 K": 0.241, "150 K": 0.371, "200 K": 0.48, "250 K": 0.571, "300 K": 0.648, "400 K": 0.764, "500 K": 0.844, "600 K": 0.898}, "vibrational_entropy_at_300_k_j_per_k_and_mole_of_atoms": 15.0, "zero_point_energy_mev_per_atom": 101.0}, "vibrations": {"method": "Our sums over the same harmonic r²SCAN+rVV10 modes and Allen–Feldman diffusivities of our DFT code, with the cells pooled. A participation ratio is 1 where all atoms share a mode's energy equally.", "known_error": "They weren't checked against measurements. In four cells of various glasses, VASP's wavenumbers agreed within about 5 cm⁻¹ (root mean square). So small a cell describes the lowest band poorly, and overstates a localised mode's participation ratio.", "columns": ["per cent of the modes", "their mean diffusivity in mm²/s", "per cent of the conductivity at 300 K", "their mean participation ratio at Γ", "per cent of the infrared intensity at Γ, by the Born charges of every cell"], "by_wavenumber_per_cm": {"0 to 100": [7.3, 0.831, 19.4, 0.32, 0.3], "100 to 200": [11.9, 0.718, 26.7, 0.45, 0.8], "200 to 300": [11.8, 0.569, 19.5, 0.47, 1.5], "300 to 400": [13.0, 0.442, 14.9, 0.48, 4.5], "400 to 500": [12.3, 0.328, 9.1, 0.47, 11.3], "500 to 600": [5.5, 0.261, 2.7, 0.39, 2.6], "600 to 700": [4.5, 0.351, 2.4, 0.36, 2.5], "700 to 800": [6.1, 0.314, 2.3, 0.31, 4.4], "800 to 900": [6.1, 0.148, 0.9, 0.21, 6.0], "900 to 1000": [4.5, 0.089, 0.3, 0.12, 15.7], "1000 to 1100": [8.5, 0.186, 0.8, 0.21, 34.4], "1100 to 1200": [6.4, 0.267, 0.7, 0.19, 12.8], "1200 to 1300": [2.2, 0.221, 0.2, 0.09, 3.2]}}, "dielectric_response": {"method": "Perturbation theory in r²SCAN+rVV10 by our DFT code, on a shifted 2×2×2 mesh, with the ions' part from the harmonic modes at Γ. One soft mode can dominate that part in a cell, so these are medians over every cell.", "known_error": "These weren't themselves checked against measurements. In 356 oxide cells both constants were a median 2% above those of a method in VASP, whose static constant erred by about 25% against measured oxides. That one was 1.6 to 1.8 times too high for five of nine films with much La or Zr, and only 0.4 to 0.6 of the four highest measured constants, those of Nb₂O₅, SrTa₂O₆, LaLuO₃ and a bismuth borate.", "electronic_dielectric_constant": 2.36, "static_dielectric_constant": 5.3, "mean_born_charges_e": {"La": 3.7, "O": -1.68, "Si": 3.27}}, "run_times": ["r²SCAN+rVV10 relaxation, perturbation theory with a field and Allen–Feldman sums in our DFT code, 6 runs (98 to 103 atoms): 389 to 776 s each on 16 vCPUs (AMD EPYC)."]}